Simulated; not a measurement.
{"formula": "VMo2Si", "space_group": "P4_2/mmc", "property": "orbital make-up of the electronic states", "method": {"name": "r²SCAN, with Löwdin's projections of the states", "program": "our DFT code", "known_error": "In our tests on 61 crystals, our DFT code and VASP agreed within 0.05 eV on a centre and 1 point on a share nine times in ten, but another choice of orbitals often changes a share by 10 to 60% of itself, and typically moves a centre by 0.1 eV, or by 0.3 for an early metal's d and 0.7 for a metal's p."}, "notes": ["Our DFT code projects the states on free atoms' orbitals, made orthogonal by Löwdin's method, and our own script averages over energy, so counts and shares are approximate.", "A shell's centre is the mean energy of the middle 80% of its filled states, over all its element's atoms, and its marks are the means around their 10% and 90% points. Its count includes its share of the bonds, so a formally empty shell has one too.", "Energies are from the Fermi level, and states are counted down to −17 eV. A shell may have gaps between its marks, so its centre is a mean and needn't be a level. Weight in a distant band can pull a mark far out, and the centre too.", "Densities of states are of both spins, and are converged to about 5%, except beside narrow peaks and in dips. Those at the Fermi level are averaged over about 0.1 eV, so beside a steep edge they take in its tail.", "The rest of the states lies in shells that aren't named, such as most elements' outer s, or in no orbital, as between the atoms. Most metals' empty p shells aren't projected on, so their neighbours' counts and shares take in part of that weight."], "caution": "The crystal's structure or ground state is in some doubt; see the notes after the results.", "values": {"filled_shells": {"V 3d": {"electrons_per_atom": 4.0, "centre_eV": -1.86, "lower_mark_eV": -4.1, "upper_mark_eV": -0.5}, "Mo 4d": {"electrons_per_atom": 5.4, "centre_eV": -3.0, "lower_mark_eV": -5.6, "upper_mark_eV": -1.0}, "Si 3p": {"electrons_per_atom": 2.9, "centre_eV": -4.15, "lower_mark_eV": -5.8, "upper_mark_eV": -1.6}}, "states_at_the_fermi_level_per_eV_per_atom": 0.49, "mean_states_per_eV_per_atom_in_ranges_from_the_fermi_level": {"−1.5 to 0 eV": 0.78, "−0.3 to 0 eV": 0.43, "0 to 0.3 eV": 0.53, "0 to 1.5 eV": 0.62}, "shares_at_the_fermi_level_percent": {"Mo 4d": 45, "V 3d": 44, "Si 3p": 6, "the rest": 6}, "states_at_the_fermi_level_per_eV_per_atom_of_its_element": {"V 3d": 0.85, "Mo 4d": 0.44, "Si 3p": 0.11}}, "structure": {"cell": {"a": 4.858, "c": 4.747}, "sites": [["V", "2e", 0, 0, 0.25], ["Mo", "4k", 0.2487, 0.5, 0.5], ["Si", "2c", 0, 0.5, 0]], "relaxed_in": "r²SCAN", "starting_structure": "a calculated one from the Open Quantum Materials Database"}, "ground_state": {"method": "r²SCAN", "program": "our DFT code", "energy_above_hull_meV_per_atom": 30, "magnetic_order": "none"}, "notes_on_the_results": {"notes": ["Within 1.5 eV of the Fermi level the density of states, per eV and atom and averaged over about 0.1 eV, is highest (1.32) at −1.20 eV. Within 1.5 eV of the Fermi level it is lowest (0.32) at −0.45 eV.", "The remaining notes are on the crystal's structure and ground state.", "The crystal lies 30 meV per atom above another structure of this formula, one from OQMD in space group Ama2."]}, "run_times": {"this_property": ["Our DFT code, r²SCAN single point with density of states (8 atoms, 392 k-points, 14×14×14 k-mesh for the density of states): 9 s on 16 vCPUs (AMD EPYC)."]}}